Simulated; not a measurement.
{"formula": "ScGa2AlO6", "space_group": "C2/c", "property": "elastic stiffness", "method": {"name": "r²SCAN, from the stresses under strains of about 1% with the atoms relaxed, at 0 K", "program": "dft", "known_error": "In our tests of r²SCAN on semiconductors and insulators without moments, the bulk modulus was typically 6% from the measured one (167 crystals), and the shear modulus 4%, mostly too high (57)."}, "notes": ["The constants are the independent ones, in Voigt's notation, with x along a and y in the plane of a and b.", "The first three moduli are a polycrystal's, as Hill's means of Reuss's and Voigt's bounds, and they give the sound speeds and the Debye temperature. The hydrostatic bulk modulus is a single crystal's, in the limit of zero pressure. The minimum conductivity is Cahill's estimate of what vibrations alone would carry in the same solid fully disordered, at high temperature, and isn't the crystal's.", "An elastically stable crystal can still have unstable vibrations.", "The remaining notes are on the crystal's structure and ground state.", "The gap in r²SCAN is typically 20 to 30% too narrow, by our tests."], "structure": {"cell": {"a": 9.391, "b": 8.886, "c": 5.202, "beta": 98.39}, "sites": [["Sc", "4e", 0, 0.097, 0.25], ["Ga", "8f", 0.1859, 0.4072, 0.2965], ["Al", "4e", 0, 0.7262, 0.25], ["O", "8f", 0.1057, 0.2587, 0.0819], ["O", "8f", 0.1139, 0.0988, 0.6319], ["O", "8f", 0.1305, 0.4127, 0.6276]], "relaxed_in": "r²SCAN", "starting_structure": "a calculated one from the Alexandria database"}, "values": {"bulk_modulus_GPa": 184, "shear_modulus_GPa": 83.6, "young_modulus_GPa": 218, "poisson_ratio": 0.3, "elastically_stable": true, "elastic_constants_GPa": {"C11": 278, "C12": 106, "C13": 127, "C22": 295, "C23": 137, "C33": 361, "C44": 116, "C55": 85.9, "C66": 52.7, "C15": 8.3, "C25": 24.1, "C35": -14.8, "C46": 17.8}, "density_g_per_cm3": 4.75, "hydrostatic_bulk_modulus_GPa": 181, "bulk_modulus_bounds_GPa": [181, 186], "shear_modulus_bounds_GPa": [78.8, 88.5], "universal_anisotropy_index": 0.64, "bulk_over_shear_modulus": 2.19, "young_moduli_along_x_y_z_GPa": [219, 221, 265], "linear_compressibilities_along_x_y_z_per_TPa": [2.3, 2.08, 1.15], "longitudinal_sound_speed_km_per_s": 7.88, "transverse_sound_speed_km_per_s": 4.19, "mean_sound_speed_km_per_s": 4.69, "debye_temperature_K": 632, "minimum_lattice_thermal_conductivity_W_per_m_K": 1.9}, "ground_state": {"method": "r²SCAN", "program": "dft", "energy_above_hull_meV_per_atom": 36, "magnetic_order": "none"}, "run_times": {"this_property": ["r²SCAN relaxation in a fixed cell for the elastic constants, 9 runs (20 atoms, 90 k-points): from 13 s to 23 s (both of those: 5 steps) on 16 vCPUs (AMD EPYC), summing to 2.5 min."]}}